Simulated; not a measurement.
{"formula": "TaFeRuZn", "space_group": "F-43m", "property": "magnetocrystalline anisotropy and orbital moments", "method": {"name": "r²SCAN with spin–orbit coupling, in the projected form, by second variation, summed by tetrahedra, without the spins' canting", "program": "dft", "known_error": "On 20 ferromagnetic metals in our tests, given their measured structures and orders, it had the measured easy direction for 16 and the anisotropy constant within a factor of two for 10, but another order can reverse its sign. r²SCAN has no unique form for spins that can tilt. On 60 random magnets with small cells, in the DFT code but with smearing, older PAW data and coarser k-meshes, the spin–orbit part in its multicollinear form, which we trust less, differed from the projected form's by a median of 21%, and had the other sign for 6."}, "notes": ["With so heavy an element, second variation can be a third off a self-consistent result.", "The anisotropy is for 0 K, and includes the dipolar energy. We haven't tested the orbital moments against measurements.", "The remaining notes are on the crystal's structure and ground state.", "r²SCAN puts the magnetic metals Cr, Fe and Co too low in energy beside many of their compounds, so one that has been made can seem unstable, most of all where that element is among its competing phases.", "r²SCAN can give a metal moments that are too large, or that the real one lacks, and can choose the wrong order."], "caution": "The crystal's structure or ground state is in some doubt; see the notes after the results.", "structure": {"cell": {"a": 6.076}, "sites": [["Ta", "4a", 0, 0, 0], ["Fe", "4c", 0.25, 0.25, 0.25], ["Ru", "4d", 0.75, 0.75, 0.75], ["Zn", "4b", 0.5, 0.5, 0.5]], "relaxed_in": "r²SCAN", "starting_structure": "a calculated one from the Open Quantum Materials Database"}, "values": {"anisotropy_constant_MJ_per_m3": 4.27, "anisotropy_energy_meV_per_magnetic_atom": 1.5, "easy_axis": "c", "direction_is_clear_of_the_k_point_error": true, "orbital_moments_μB": {"spins along c": {"Fe": 0.052}, "spins along a": {"Fe": 0.062}}}, "ground_state": {"method": "r²SCAN", "program": "dft", "energy_above_hull_meV_per_atom": 131, "magnetic_order": "antiferromagnetic"}, "notes_on_the_results": {"notes": ["In the calculated order, spins are opposed in 2/3 of the Fe–Fe pairs at 4.30 Å and in 1/3 at 6.08 Å. The real crystal's pattern can be another.", "Spin–orbit coupling is added to the collinear state by second variation. In r²SCAN the spin moments within atomic spheres are Fe ±2.19 μB.", "The easy axis is c. Spins at right angles to it, along a, cost 1.49 meV per magnetic atom more, so K = 4.27 MJ/m³, to within about 0.10 from the k-points and how they are summed. The order has less symmetry than the crystal, and this is for the domain whose spins are reversed by the shortest step along c and kept by that along a.", "In meV per magnetic atom, the energy along a less that along c is made of +1.42 from spin–orbit coupling in second variation with smearing, +0.07 from removing the smearing and +0.00 from the dipolar fields between the atoms (without a sample's shape). Half the change in each element's spin–orbit energy is Ta +1.28, Fe −0.09, Ru +0.17, Zn +0.00. That splits what two elements cause together equally between them, and would add up to the first part if second order were exact.", "Orbital moments are means over a site's atoms, projected on orthogonalised (Löwdin) atomic orbitals, in second variation, and positive where parallel to the atom's spin.", "The dipolar part is summed over the spin density of the run without spin–orbit coupling. It leaves out each atom's field on itself, taking an atom to be all the points that lie nearest to it.", "In its projected form, r²SCAN sees the spin density only along the direction that is being tested, so a tilt of the spins away from that direction has no exchange field. Symmetry lets the spins cant when they lie along some of these directions. The projected form leaves out the energy of that canting, which can exceed the whole anisotropy, and reverse its sign.", "The finest k-mesh has 1,944 points. The directions' energies are summed on it by tetrahedra, which have no smearing but converge more slowly with the k-mesh. The density, the spin and orbital moments and the elements' shares have a Gaussian smearing of 0.1 eV. The PAW data and the cutoff, of 561 eV, are the defaults of the DFT code.", "The remaining notes are on the crystal's structure and ground state.", "In its magnetic order, a distortion strains the crystal by up to 3.0%, which is averaged out in the structure that is given."]}, "run_times": {"this_property": ["r²SCAN single point (16 atoms, 243 k-points, spin-polarised): 56 s on 8 vCPUs (Intel Xeon).", "NumPy and SciPy, dipolar sum over the spin density: 10 s on 8 vCPUs (Intel Xeon).", "r²SCAN single point with force-theorem magnetic anisotropy, continued from the converged state (16 atoms, 243 k-points, 1,944-point k-mesh for the non-self-consistent bands, spin-polarised): 14 min on 8 vCPUs (Intel Xeon).", "Together these used 2.0 vCPU-hours."]}}